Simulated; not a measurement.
{"formula": "Sr2SnBiP", "space_group": "P2_1/m", "property": "Seebeck coefficient against doping and temperature", "of": {"carriers": "holes"}, "method": {"name": "Boltzmann equation at a constant relaxation time, on r²SCAN's bands with spin–orbit coupling and without rVV10", "program": "The DFT code and BoltzTraP2 26.3.1", "known_error": "In our tests on 18 doped crystals with gaps under 1 eV in r²SCAN, it missed 76 measured coefficients by 24 μV/K in the median, and nine in ten by under 100. Our checks add no k-points between the lines that a note describes, so a value can occasionally be off by several times what they show, above all where many bands cross near an edge, as in a supercell."}, "notes": ["The undoped values hang on the gap, and the coefficient above all on the assumption that electrons and holes have the same relaxation time. At 300 K they hold only for a perfect crystal, since a real one's defects can outnumber so few carriers.", "Each mass is that of one parabolic band with as many holes and the same conductivity or Seebeck coefficient. Those are of the holes alone, and count the undoped crystal's own among them.", "The values without an axis are for grains of all orientations side by side. In so low a symmetry the axes are the conductivity's principal ones, which are found anew at each doping and temperature.", "While one sign of carrier conducts, the coefficient depends on how the relaxation time changes with energy, and not on its length. The second set of values has scattering in proportion to the density of states, which in doped crystals missed measurements by more, nearly always falling short, and sometimes had the wrong sign.", "Doping only moves the Fermi level in the static crystal's bands, which is crude at 10²¹ per cm³. Phonon drag and polarons are left out, and whether the crystal can be so doped or so heated isn't calculated.", "The remaining notes are on the crystal's structure and ground state.", "The ground state's two gaps alone don't show whether spin–orbit coupling has inverted the bands.", "Without spin–orbit coupling, the gap in r²SCAN+rVV10 of a compound of Pb, Bi or Po can be far wider than the real one, as it is in PbTe and Bi₂Te₃.", "With spin–orbit coupling a gap in r²SCAN+rVV10 is usually too narrow, unless the bands are inverted, so it needn't be nearer the real one than the gap without."], "caution": "Some of these results are doubtful; see the notes after them.", "structure": {"cell": {"a": 7.124, "b": 4.492, "c": 10.996, "beta": 105.62}, "sites": [["Sr", "2e", 0.1285, 0.25, 0.3648], ["Sr", "2e", 0.7746, 0.25, 0.0107], ["Sn", "2e", 0.3424, 0.25, 0.7804], ["Bi", "2e", 0.6381, 0.25, 0.3923], ["P", "2e", 0.0013, 0.25, 0.8238]], "relaxed_in": "r²SCAN+rVV10", "starting_structure": "a calculated one from the Alexandria database"}, "values": {"net_doping_per_cm3": [1e+18, 1e+19, 1e+20, 1e+21], "seebeck_coefficient_microvolt_per_K": {"300 K": [437, 250, 119, 33], "600 K": [-140, 310, 206, 64], "900 K": [-178, -55, 235, 93]}, "seebeck_coefficient_with_scattering_by_density_of_states_microvolt_per_K": {"300 K": [351, 167, 23, 41], "600 K": [-311, 0, 103, 55], "900 K": [-222, -237, 36, 65]}, "seebeck_coefficient_by_axis_microvolt_per_K": {"best conducting": {"300 K": [426, 239, 104, 41], "600 K": [-166, 291, 197, 73], "900 K": [-196, -85, 230, 101]}, "second": {"300 K": [480, 295, 151, 21], "600 K": [-162, 366, 218, 48], "900 K": [-186, -33, 245, 74]}, "third": {"300 K": [423, 235, 115, 29], "600 K": [60, 282, 215, 62], "900 K": [-38, 62, 236, 98]}}, "conductivity_over_relaxation_time_1e18_per_ohm_m_s": {"300 K": [0.045, 0.43, 3.0, 18], "600 K": [0.18, 0.31, 2.5, 17], "900 K": [1.0, 0.81, 2.2, 16]}, "conductivity_over_relaxation_time_by_axis_1e18_per_ohm_m_s": {"best conducting": {"300 K": [0.091, 0.85, 5.4, 30], "600 K": [0.36, 0.57, 4.3, 29], "900 K": [2.0, 1.6, 3.8, 28]}, "second": {"300 K": [0.027, 0.27, 2.6, 16], "600 K": [0.13, 0.25, 2.3, 15], "900 K": [0.73, 0.58, 2.0, 14]}, "third": {"300 K": [0.017, 0.16, 0.96, 6.9], "600 K": [0.06, 0.12, 0.88, 6.5], "900 K": [0.3, 0.29, 0.83, 6.3]}}, "undoped_seebeck_coefficient_microvolt_per_K": {"300 K": -342, "600 K": -232, "900 K": -188}, "undoped_seebeck_coefficient_with_scattering_by_density_of_states_microvolt_per_K": {"300 K": -525, "600 K": -303, "900 K": -218}, "undoped_seebeck_coefficient_by_axis_microvolt_per_K": {"best conducting": {"300 K": -344, "600 K": -248, "900 K": -204}, "second": {"300 K": -435, "600 K": -255, "900 K": -195}, "third": {"300 K": -74, "600 K": -53, "900 K": -54}}, "undoped_conductivity_over_relaxation_time_1e18_per_ohm_m_s": {"300 K": 0.004, "600 K": 0.23, "900 K": 1.1}, "undoped_conductivity_over_relaxation_time_by_axis_1e18_per_ohm_m_s": {"best conducting": {"300 K": 0.0081, "600 K": 0.45, "900 K": 2.1}, "second": {"300 K": 0.0029, "600 K": 0.16, "900 K": 0.77}, "third": {"300 K": 0.0011, "600 K": 0.063, "900 K": 0.3}}, "undoped_carriers_of_each_sign_per_cm3": {"300 K": 1.9e+16, "600 K": 1.2e+18, "900 K": 7.2e+18}, "fermi_level_below_the_valence_band_top_eV": {"300 K": [-0.07, 0.0, 0.08, 0.26], "600 K": [-0.18, -0.09, 0.04, 0.26], "900 K": [-0.23, -0.18, -0.02, 0.25]}, "conductivity_mass_in_electron_masses": {"300 K": [0.62, 0.66, 0.94, 1.6], "600 K": [0.98, 0.99, 1.1, 1.7], "900 K": [1.2, 1.2, 1.3, 1.7]}, "seebeck_mass_in_electron_masses": {"300 K": [0.65, 0.68, 0.96, 1.1], "600 K": [0.96, 0.98, 1.1, 1.1], "900 K": [1.1, 1.1, 1.1, 1.1]}, "highest_power_factor_over_relaxation_time_1e10_W_per_m_K2_s": {"300 K": 4.9, "600 K": 12, "900 K": 18}, "doping_at_that_power_factor_per_cm3": {"300 K": 3e+20, "600 K": 3e+20, "900 K": 4e+20}, "seebeck_coefficient_at_that_power_factor_microvolt_per_K": {"300 K": 87, "600 K": 143, "900 K": 157}, "with_a_coefficient_of_at_least_100_microvolt_per_K": {"highest_power_factor_over_relaxation_time_1e10_W_per_m_K2_s": {"300 K": 4.7}, "doping_at_that_power_factor_per_cm3": {"300 K": 2e+20}, "seebeck_coefficient_at_that_power_factor_microvolt_per_K": {"300 K": 101}}, "gap_of_these_bands_eV": 0.3}, "ground_state": {"method": "r²SCAN+rVV10", "program": "dft", "energy_above_hull_meV_per_atom": 54, "magnetic_order": "none"}, "notes_on_the_results": {"notes": ["The undoped crystal's own electrons and holes change the coefficient by 10 μV/K or more up to 10¹⁹ per cm³ at 600 K and up to 10²⁰ at 900 K, and the second set's often at heavier doping and lower temperature too. Those values, of which some even have their sign reversed, hang on the gap, and on giving electrons and holes the same relaxation time. r²SCAN usually makes a gap too narrow. HSE06 gives these bands a gap of 0.40 eV.", "The bands have a gap of 0.30 eV, against a gap of 0.47 eV without spin–orbit coupling.", "Within 0.3 eV of their top, the valence bands have maxima at Γ (one valley).", "The sums count the calculated bands' states within 1.2 eV of the band edges, with BoltzTraP2's limit on the Fermi function's argument (fd._FD_XMAX) set to 60. For the second set, our script finds the mean squared velocity at each energy in bins of 0.005 meV, on up to eight randomly shifted k-meshes.", "BoltzTraP2 interpolated the bands from 662 k-points that symmetry leaves distinct, and misses further points near the edges by about 1 meV. The crystal's lattice planes lie up to 10.6 Å apart, so each k-point near a band edge was put on a line of 12 across the zone, at right angles to those planes. As a check, the sums were repeated with lines of half as many, and with a Fourier series that is smoother from one line to the next, each time with other random shifts. That changes the given tables of Seebeck coefficients and conductivities by 1% or less, with a coefficient's size taken as at least 86 μV/K and at most 500.", "The highest power factor is sought among the dopings of 10¹⁷ to 10²¹ per cm³ that give the coefficient the carriers' own sign, and leave the Fermi level within 0.5 eV of the gap. At 300 K its coefficient is under 100 μV/K in size, so the carriers' own conduction of heat would leave a poor thermoelectric."]}, "run_times": {"this_property": ["r²SCAN single point, 2 runs (10 atoms): 10 s (36 k-points) and 15 s (120 k-points) on 4 vCPUs (AMD EPYC).", "r²SCAN single point with band energies, 2 runs (10 atoms, 72 k-points): 9 s (bands at 47 k-points) and 15 s (bands at 124 k-points) on 16 vCPUs (AMD EPYC).", "r²SCAN single point with band energies (10 atoms, 72 k-points, bands at 11 k-points): 13 s on 4 vCPUs (AMD EPYC).", "r²SCAN+SOC single point with band energies, 4 runs (10 atoms, 60 k-points): from 23 s (bands at 39 k-points) to 42 s (bands at 100 k-points) on 16 vCPUs (Intel Xeon), summing to 2.2 min.", "r²SCAN+SOC single point with band energies, 2 runs (10 atoms, 60 k-points): 2.1 min (bands at 221 k-points) and 2.3 min (bands at 222 k-points) on 16 vCPUs (Intel Xeon).", "BoltzTraP2, band interpolation and Boltzmann transport, 3 runs (10 atoms, 8 bands): from 12 s to 27 s (both of those: 662 irreducible k-points) on 4 vCPUs (AMD EPYC), summing to 60 s.", "BoltzTraP2, band interpolation and search for valleys (10 atoms, 8 bands, 225 irreducible k-points): 6 s on 4 vCPUs (AMD EPYC).", "Together these used 2.0 vCPU-hours."]}}